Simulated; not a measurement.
{"material": "A free film of rutile (P4₂/mnm) TiO2 with (101) faces, 7 layers of cations thick, at its crystal's own lattice, bare", "series": ["A free film of rutile (P4₂/mnm) TiO2 with (101) faces, at its crystal's own lattice, bare. What changes is the thickness.", "A free film of a compound in the phase rutile (P4₂/mnm) with (101) faces, 7 layers of cations thick, at its crystal's own lattice, bare. What changes is the compound."], "method": "Plane-wave PAW DFT in VASP 6.6.1, with static nuclei and a 600 eV cutoff, on a neutral periodic film of Ti14O28 with 14 Å of vacuum and a dipole correction. It was cut from the crystal's r²SCAN+rVV10 structure (indexed on a cell of 4.584, 4.584 and 2.951 Å at 90.0°, 90.0° and 90.0°), with a face of 4.584 × 5.451 Å at 90.0°. Energies are on a 2×2 k-mesh that is shifted off Γ. Levels are on a 4×2 one with Γ, which can miss a band's edge, and so are HSE06's energies, as differences from r²SCAN+rVV10's. One-shot HSE06 is HSE06's energy and levels on r²SCAN+rVV10's orbitals, without self-consistency. There is no vibrational energy, substrate or electrode. The learned potential PET-MAD, with an electrostatic term of ours, relaxed 149 arrangements of a face on 1 cut between the layers of cations, with the inside held, and then 16 whole films. It also relaxed 4 starts made from the forms that like films take at another thickness or strain, in a smaller cell or in a like compound. With steps from PET-MAD, r²SCAN+rVV10 relaxed 2 structures, and this is the lowest that keeps the phase. The others ended +0.02 eV from it. No larger cell was searched, and no other phase unless this film or a like one fell into it. Every atom was free, with no symmetry. The other functionals' values are single points on that structure and on its crystal's. By our own marks, a film keeps its phase if at most a twentieth of its middle layers' bonds break, as few are new, and as vectors they lie within 0.35 Å of the crystal's on average. A bond that moves by over 1.2 Å counts as broken.", "known_errors": ["r²SCAN+rVV10's bare surface energies, as means over Wulff shapes, against 17 measured on oxides, nearly all by calorimetry on powders: 28% off on average (our mark is 25%), and 7 are too large in size; the changes between them are 79% off (mark 50%), and 37 of 49 go the right way. This missed our marks. The measurements disagree too: monoclinic ZrO2 has 3.45 J/m² by its heat of solution (Radha et al., 2009), and 1.93 by that of adsorbing water (Drazin and Castro, 2015).", "r²SCAN+rVV10's shifts of the outer atoms, against 18 from diffraction on TiO2, Al2O3, MgO and ZnO: 64% off on average (our mark is 40%), and 12 are too large in size; 16 of 18 have the right sign. This missed our marks.", "The crystals' ionisation energies in HSE06, one-shot or self-consistent, against 9 from photoemission on oxides and GaN: 7% off on average (our mark is 10%), and 3 are too large in size; the changes between them are 71% off (mark 50%), and 24 of 27 go the right way. This missed our marks.", "A search with twice the effort, from another seed, found a lower form, by over 0.02 J/m², in 0 of 40 bare films that keep their phase. The largest gain was 0.00 J/m², or 0% of their mean surface energy.", "The records give the forms so found, but a film with no such start may have missed as much.", "In PBEsol, Quantum ESPRESSO's energies for each area differ from VASP's by 1.1% on average, in 82 of our bare films.", "On average over the 83 of our bare TiO2 films that had both, one-shot HSE06 differs from self-consistent HSE06 by 1.2% in the energy for each area, -0.04 eV (-0.4%) in the ionisation energy and +0.40 eV (+10.1%) in the gap.", "All these functionals put the anatase, brookite and α-PbO₂-type crystals under rutile, but calorimetry has the first two 27 and 7 meV per cation over it (Ranade et al., 2002), so comparisons of TiO2's phases are biased against rutile."], "thickness_at_the_crystal's_density_nm": 1.74, "r²SCAN+rVV10_phase": "Of the 48 bonds that its middle has as cut, it has broken 0, and it has made 0 new. As vectors they lie 0.07 Å from the crystal's. The coordination there is 5.9. So it keeps its phase.", "energies": {"about": "The film's energy over that of its crystal, for the area of its two faces, so it's their mean.", "surface_energy_J_per_m2": {"r²SCAN+rVV10": 1.487, "r²SCAN": 1.264, "PBEsol": 1.153, "LDA": 1.387, "one-shot HSE06": 1.133, "spread_as_percent_of_the_main_value": 24}, "the_compound's_usual_phase": "rutile (P4₂/mnm)", "the_film's_energy_over_that_phase's_crystal_meV_per_cation": {"r²SCAN+rVV10": 331.4, "r²SCAN": 281.6, "PBEsol": 256.9, "LDA": 309.1, "one-shot HSE06": 252.5}}, "r²SCAN+rVV10_stress": {"about": "The film's stress beyond its crystal's, as the mean of its two faces. It's positive where a face would shrink, and x is along the cell's first axis.", "surface_stress_N_per_m": {"xx": 0.47, "yy": 0.31, "xy": -0.05}}, "levels_eV": {"the_top's_vacuum_over_the_bottom's": {"r²SCAN+rVV10": -0.01, "r²SCAN": -0.01, "PBEsol": -0.01, "LDA": -0.01}, "about_the_edges": "Against the vacuum beside each face. The film's own edges are its last filled and first empty levels, wherever in the film they lie. The crystal's edges are those of the bulk, placed by the mean potential at the middle layers' cations, so they leave out surface states and confinement.", "the_film's_own_edges": {"r²SCAN+rVV10": {"top": {"ionisation_energy": 6.92, "electron_affinity": 4.6}, "bottom": {"ionisation_energy": 6.93, "electron_affinity": 4.6}, "gap": 2.33}, "one-shot HSE06": {"top": {"ionisation_energy": 7.62, "electron_affinity": 3.69}, "bottom": {"ionisation_energy": 7.63, "electron_affinity": 3.7}, "gap": 3.93}}, "the_crystal's_edges": {"r²SCAN+rVV10": {"top": {"ionisation_energy": 6.88, "electron_affinity": 4.68}, "bottom": {"ionisation_energy": 6.89, "electron_affinity": 4.69}, "gap": 2.2}, "one-shot HSE06": {"top": {"ionisation_energy": 7.57, "electron_affinity": 3.76}, "bottom": {"ionisation_energy": 7.58, "electron_affinity": 3.77}, "gap": 3.81}}}, "r²SCAN+rVV10_structure": {"about": "Coordinations are Hoppe's effective ones, with their weighted bond lengths. An anion's charge is Bader's, with its hydrogens'. A face's anions are those down to 1.2 Å under its outer layer of cations.", "space_group_within_0.05_A": "P2_1/c", "its_cut_leaves_two_like_faces": true, "the_crystal": {"coordination": 6.0, "bond_A": 1.954, "bader_charge_e": 2.37, "anions": ["4 O on 3 cations at 1.95 Å, -1.18 e"]}, "layers_of_cations_from_the_top": {"coordination": [4.3, 5.8, 5.9, 6.0, 5.9, 5.8, 4.3], "bond_A": [1.878, 1.944, 1.953, 1.951, 1.953, 1.945, 1.878], "bader_charge_e": [2.29, 2.35, 2.36, 2.37, 2.36, 2.35, 2.29]}, "spacings_between_them_A": [2.355, 2.55, 2.459, 2.459, 2.55, 2.355], "their_changes_from_the_crystal's_percent": [-5.1, 2.8, -0.9, -0.9, 2.8, -5.1], "each_face's_anions_and_any_foreign_ones_inside": {"top": ["2 O on 2 cations at 1.84 Å, -1.10 e", "2 O on 3 cations at 2.01 Å, -1.22 e"], "bottom": ["2 O on 2 cations at 1.84 Å, -1.10 e", "2 O on 3 cations at 2.01 Å, -1.22 e"]}, "cell_A": [[4.584, 0.0, 0.0], [0.0, 5.451, 0.0], [0.0, 0.0, 30.3]], "fractional_positions": {"O": "0.2908 0.0024 0.7694; 0.2171 0.5025 0.7693; 0.7015 0.4332 0.7216; 0.8066 0.9333 0.7215; 0.2036 0.2139 0.6876; 0.3052 0.7142 0.6876; 0.8091 0.6413 0.6389; 0.6999 0.1415 0.6388; 0.3115 0.4208 0.6072; 0.1970 0.9210 0.6070; 0.6995 0.8497 0.5568; 0.8090 0.3499 0.5568; 0.3074 0.1265 0.5248; 0.2015 0.6263 0.5248; 0.8073 0.0575 0.4753; 0.7015 0.5576 0.4752; 0.2001 0.3341 0.4432; 0.3094 0.8341 0.4432; 0.8119 0.7630 0.3929; 0.6976 0.2630 0.3929; 0.3091 0.5424 0.3612; 0.2000 0.0425 0.3611; 0.7039 0.9697 0.3124; 0.8054 0.4699 0.3124; 0.2026 0.7506 0.2785; 0.3076 0.2506 0.2785; 0.7919 0.1814 0.2308; 0.7185 0.6815 0.2306", "Ti": "0.0529 0.2395 0.7430; 0.4553 0.7396 0.7430; 0.9789 0.9206 0.6653; 0.5295 0.4205 0.6653; 0.4948 0.1467 0.5813; 0.0115 0.6472 0.5811; 0.0034 0.3417 0.5001; 0.5033 0.8422 0.5000; 0.5107 0.5368 0.4191; 0.9939 0.0373 0.4187; 0.0301 0.7632 0.3347; 0.4795 0.2635 0.3347; 0.5536 0.9440 0.2570; 0.9561 0.4444 0.2570"}}, "run_times": ["a crystal's r²SCAN+rVV10 relaxation in VASP, with steps from PET-MAD (6 atoms): 218 s on 8 vCPUs (AMD EPYC).", "a search of the faces with the learned potential PET-MAD, 2 runs (42 atoms): 115 to 288 s each on 16 vCPUs (AMD EPYC, Intel Xeon).", "a film's r²SCAN+rVV10 relaxation in VASP, with steps from PET-MAD, 2 runs (42 atoms): 890 to 2,245 s each on 16 vCPUs (Intel Xeon).", "relaxations with the learned potential PET-MAD (42 atoms): 36 s on 8 vCPUs (AMD EPYC).", "a film's single points in VASP, in r²SCAN+rVV10, r²SCAN, PBEsol and the LDA, with Bader's charges by critic2 (42 atoms): 692 s on 16 vCPUs (Intel Xeon).", "a film's one-shot HSE06 single point in VASP, after one in r²SCAN+rVV10 (42 atoms): 822 s on 16 vCPUs (AMD EPYC).", "a crystal's single points in VASP, in r²SCAN+rVV10, r²SCAN, PBEsol and the LDA, with Bader's charges by critic2, 2 runs (6 atoms): 161 to 170 s each on 8 vCPUs (AMD EPYC).", "a crystal's one-shot HSE06 single point in VASP, after one in r²SCAN+rVV10, 2 runs (6 atoms): 209 to 351 s each on 8 vCPUs (AMD EPYC)."]}